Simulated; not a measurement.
{"formula": "Zr2Ni3PtSi4", "space_group": "P-4m2", "property": "relaxed structure and formation energy", "method": {"name": "r²SCAN", "program": "dft", "known_error": "On alloys and other crystals with few anions or none in our tests, it missed measured formation enthalpies by 0.05 eV per atom and volumes by 1.5% on average. Its competing phases and elements may have used any of our builds. Put on one zero, their energies agreed within 0.13 meV per atom in nine of ten, but about one magnetic run in fifty ended in another state."}, "notes": ["A learned potential took the relaxation's first steps, and DFT finished it. No distortion of lower symmetry was looked for, except any that an order of spins or orbitals brings, so the crystal may be unstable against one.", "The values with spin–orbit coupling rest on a further run, with no atom moved. All the others leave it out.", "The hull is built from a list of measured and predicted phases of these elements, in the same method. Most of those were relaxed by a learned potential and then loosely by DFT, which in a few left the potential's cell as it was.", "In our tests the cohesive energies of 22 transition metals missed by 0.4 eV per atom on average, and a compound carries its elements' errors in proportion.", "The states at the Fermi level are averaged over about 0.1 eV.", "A label such as Ni1 counts that element's sites, in the structure's order.", "Our list of phases has no other structure of this formula, so none was compared."], "structure": {"cell": {"a": 3.883, "c": 9.357}, "sites": [["Zr", "2g", 0, 0.5, 0.263], ["Ni", "1a", 0, 0, 0], ["Ni", "2g", 0, 0.5, 0.6201], ["Pt", "1b", 0.5, 0.5, 0], ["Si", "1c", 0.5, 0.5, 0.5], ["Si", "1d", 0, 0, 0.5], ["Si", "2g", 0, 0.5, 0.8551]], "relaxed_in": "r²SCAN", "before_relaxation": {"source": "a calculated one from the Alexandria database", "space_group": "P-4m2", "cell": {"a": 3.917, "c": 9.404}, "sites": [["Zr", "2g", 0, 0.5, 0.2628], ["Ni", "1a", 0, 0, 0], ["Ni", "2g", 0, 0.5, 0.6196], ["Pt", "1b", 0.5, 0.5, 0], ["Si", "1c", 0.5, 0.5, 0.5], ["Si", "1d", 0, 0, 0.5], ["Si", "2g", 0, 0.5, 0.8548]]}}, "values": {"formation_energy_eV_per_atom": -0.873, "energy_above_hull_meV_per_atom": 15, "cohesive_energy_eV_per_atom": 5.84, "band_gap_eV": 0.0, "states_at_fermi_level_per_eV_per_atom": 0.4, "unenhanced_sommerfeld_coefficient_mJ_per_K2_per_mol_of_atoms": 0.94, "density_g_per_cm3": 7.84, "volume_Å3_per_atom": 14.11, "magnetic_order": "none", "formation_energy_with_spin_orbit_eV_per_atom": -0.871, "band_gap_with_spin_orbit_eV": 0.0, "states_at_fermi_level_with_spin_orbit_per_eV_per_atom": 0.4, "dimensions_of_bonding": 3, "is_polar": false, "nearest_neighbours_Å": {"Ni–Si": 2.2, "Pt–Si": 2.37, "Zr–Si": 2.95}, "neighbours": {"Zr": "8 Si (4 at 2.95 and 4 at 2.96 Å), 6 Ni (4 at 2.96 and 2 at 3.13 Å) and 2 Pt at 3.13 Å", "Ni1": "4 Si at 2.37 Å, 4 Pt at 2.75 Å and 4 Zr at 3.13 Å [distorted cuboctahedron]", "Ni2": "5 Si (1 at 2.20 and 4 at 2.24 Å) and 4 Zr at 2.96 Å", "Pt": "4 Si at 2.37 Å, 4 Ni at 2.75 Å and 4 Zr at 3.13 Å [distorted cuboctahedron]", "Si1 and Si2": "4 Ni at 2.24 Å, 4 Si at 2.75 Å and 4 Zr at 2.95 Å", "Si3": "3 Ni (1 at 2.20 and 2 at 2.37 Å), 2 Pt at 2.37 Å and 4 Zr at 2.96 Å"}, "shortest_distances_of_other_pairs_Å": {"Ni–Ni": 3.55, "Zr–Zr": 3.88, "Pt–Pt": 3.88}, "lowest_mixture_of_other_formulas": [{"formula": "ZrNi2Si2", "space_group": "I4/mmm", "share_of_atoms": 0.667, "formation_energy_eV_per_atom": -0.844, "structure_is_from": "the Materials Project"}, {"formula": "ZrPtSi", "space_group": "Pnma", "share_of_atoms": 0.2, "formation_energy_eV_per_atom": -1.236, "structure_is_from": "the Materials Project"}, {"formula": "NiPtSi2", "space_group": "P2_1/m", "share_of_atoms": 0.133, "formation_energy_eV_per_atom": -0.589, "structure_is_by_analogy": true}], "energy_above_that_mixture_meV_per_atom": 15}, "notes_on_the_results": {"notes": ["The formation energy is relative to ω-Zr (lower in r²SCAN than its usual form), ferromagnetic fcc Ni, fcc Pt and diamond Si.", "Weak moments appear on a coarse mesh of k-points, but the finest leaves only a net 0.06 μB in its cell of 10 atoms, which counts as a trace."]}, "run_times": {"relaxation_and_ground_state": ["The learned potential PET-OMat, first guess at the structure, which DFT may not use (10 atoms): 9 s on 4 vCPUs (AMD EPYC).", "r²SCAN single point, 7 runs: from 10 s (10 atoms, 256 k-points, light settings) to 81 s (20 atoms, 128 k-points, spin-polarised, light settings) on 4 vCPUs (AMD EPYC), summing to 4.2 min.", "r²SCAN single point, 6 runs (spin-polarised): from 20 s (10 atoms, 648 k-points) to 47 s (20 atoms, 324 k-points) on 16 vCPUs (AMD EPYC), summing to 3.4 min.", "r²SCAN relaxation (10 atoms, 256 k-points, spin-polarised, 7 steps): 26 s on 16 vCPUs (AMD EPYC).", "r²SCAN single point with band energies (10 atoms, 294 k-points, bands at 160 k-points): 12 s on 16 vCPUs (AMD EPYC).", "r²SCAN single point with density of states (10 atoms, 128 k-points, 1,024-point k-mesh for the density of states): 15 s on 4 vCPUs (AMD EPYC).", "r²SCAN+SOC single point with density of states (10 atoms, 128 k-points, 1,024-point k-mesh for the density of states): 22 s on 16 vCPUs (AMD EPYC).", "Together these used 88 vCPU-minutes."]}}